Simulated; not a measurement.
{"formula": "LaAlO3", "space_group": "R-3c", "property": "a dopant's or impurity's charge states, levels and formation energy", "of": {"defect": "Mn on Al's site"}, "series": ["Guests on Al's site in LaAlO3 (R-3c)", "Mn on Al's site in different crystals"], "results": {"r²SCAN": {"method": {"name": "r²SCAN supercell at one k-point, searched from several starting structures in PBEsol, corrected for its size, and set against HSE06's band edges, with the energies of the states that are stable or nearly so from a larger supercell of 200 atoms", "program": "VASP 6.6.1 for the supercells and the alignment of the band edges, and our DFT code for the host's permittivities, gap in HSE06 and competing phases, with our own scripts for the search, the relaxations and the size correction", "known_error": "As it's run here, against 45 measured levels of 3d metals on a site (19 in Si or Ge), this method was 0.21 eV off on average, or 17% of the gap (101% at worst), and mostly too high, where guessing mid-gap is 24% off. Any that it didn't find in the gap (8) count as at its edge. That missed our pass mark, since it often mistook the change from one guest to another. As it's run here, 30 levels of 3d metals were 0.19 eV from measured ones on average, or 22% of their mean depth, and mostly too high. Any that it didn't find in the gap (1) count as at its edge. The tests of the method as it's run here weren't blind: the calculation, and our rules for which values count, were refined after results on those cases had been seen, though nothing was fitted to them. With earlier builds and no larger supercell, a blind test passed our mark on 28 levels of Ti to Cu, nearly all in tetrahedral semiconductors, whose depths were 0.18 eV from measured ones on average (21% of the mean depth), though both in gaps of over 3.5 eV were 0.8 eV too high. Formation energies were checked only for 8 interstitial 3d metals in Si, and were 0.43 eV (16%) from measured ones on average, and mostly too low.", "formation_energies": "They are VASP's, all lowered by 0.22 eV, which is our DFT code's difference from it on single points at a charge of +1, each with its own elements. That is because VASP's PAW files here are lighter. At a charge of −1 the shifted energy still lies about 0.15 eV below our DFT code's."}, "values": {"host_band_gap_in_HSE06_eV": 5.32, "stable_charges": [1, 0, -1], "further_charges_may_be_stable": true, "transition_levels": [{"charges": "+1/0", "above_valence_band_eV": 3.12, "below_conduction_band_eV": 2.2}, {"charges": "0/-1", "above_valence_band_eV": 3.81, "below_conduction_band_eV": 1.51}], "formation_energy_with_fermi_level_at_valence_band_top_eV": {"+1": -2.55, "0": 0.57, "-1": 4.38}, "formation_energy_with_fermi_level_in_mid_gap_eV": 0.11, "growth_for_these_energies": {"favours_the_defect": "most", "chemical_potentials_from_elements_at_0_K_eV": {"Mn": 0.0, "Al": -2.87}, "in_equilibrium_with": ["solid LaMnO₃ from the Materials Project"]}, "unpaired_electrons": {"+1": 3, "0": 4, "-1": 5}, "capture_of_a_carrier": {"charge_before": 0, "captures": "hole", "zero_phonon_line_eV": 3.12, "relaxation_energy_eV": 1.17, "mean_phonon_energy_meV": 75, "huang_rhys_factor": 15.6, "classical_barrier_to_nonradiative_capture_eV": 0.8, "emission_peak_if_radiative_eV": 1.94, "emission_width_at_300_K_eV": 0.74}}, "bader_charges": {"method": "Bader's partition of r²SCAN's density in our DFT code, on VASP's structures and spins, in units of e. They are usually much smaller than formal charges.", "by_the_cell's_charge": {"+1": {"guest": 2.0, "atom_that_it_replaces": 2.6, "nearest_neighbours": [{"element": "O", "count": 6, "mean_charge": -1.37, "in_the_perfect_crystal": -1.58}]}, "0": {"guest": 1.81, "atom_that_it_replaces": 2.6, "nearest_neighbours": [{"element": "O", "count": 6, "mean_charge": -1.45, "in_the_perfect_crystal": -1.58}]}, "−1": {"guest": 1.5, "atom_that_it_replaces": 2.6, "nearest_neighbours": [{"element": "O", "count": 6, "mean_charge": -1.5, "in_the_perfect_crystal": -1.58}]}}}, "second_code": {"method": "Our DFT code repeated the stable states in r²SCAN as single points on VASP's structures and spins, with its own PAW files and its own energies of the elements. It then searched each for a lower electronic state, with the spin free and the atoms held. The structures, the band edges, any change in a larger supercell and any hydrogen-like estimate are taken from the first calculation, so those aren't checked.", "levels_above_valence_band": {"(+1/0)": {"VASP_eV": 3.12, "dft_eV": 3.19, "difference_as_percent_of_the_gap": 1.4}, "(0/−1)": {"VASP_eV": 3.81, "dft_eV": 3.88, "difference_as_percent_of_the_gap": 1.3}}, "formation_energy_from_the_elements_in_mid_gap": {"VASP_eV": 3.2, "dft_eV": 2.98, "difference_as_percent": -6.8}, "search_by_charge": {"+1": "It found no state more than 0.05 eV lower.", "0": "It found no state more than 0.05 eV lower.", "−1": "It found no state more than 0.05 eV lower."}}}, "HSE06": {"method": {"name": "HSE06 supercell at one k-point, with the atoms relaxed from where r²SCAN left them after a search in PBEsol, and corrected for its size, with r²SCAN's changes of energy in a larger supercell of 200 atoms", "program": "Our DFT code, after the semilocal runs in VASP 6.6.1, with our own scripts for the search, the relaxations and the size correction", "known_error": "As it's run here, against 45 measured levels of 3d metals on a site (19 in Si or Ge), this method was 0.18 eV off on average, or 16% of the gap (101% at worst), where guessing mid-gap is 24% off. Any that it didn't find in the gap (7) count as at its edge. That missed our pass mark, since it often mistook the change from one guest to another. As it's run here, 30 levels of 3d metals were 0.18 eV from measured ones on average, or 21% of their mean depth. Any that it didn't find in the gap (5) count as at its edge. The tests of the method as it's run here weren't blind: the calculation, and our rules for which values count, were refined after results on those cases had been seen, though nothing was fitted to them."}, "values": {"host_band_gap_eV": 5.48, "stable_charges": null, "transition_levels": [{"charges": "+1/0", "above_valence_band_eV": null, "below_conduction_band_eV": null}, {"charges": "0/-1", "above_valence_band_eV": null, "below_conduction_band_eV": null}]}}, "DD-RSH-CAM": {"method": {"name": "DD-RSH-CAM supercell at one k-point, with the atoms relaxed from where r²SCAN left them after a search in PBEsol, and corrected for its size, with r²SCAN's changes of energy in a larger supercell of 200 atoms", "program": "Our DFT code, after the semilocal runs in VASP 6.6.1, with our own scripts for the search, the relaxations and the size correction", "known_error": "As it's run here, against 42 measured levels of 3d metals on a site (19 in Si or Ge), this method was 0.23 eV off on average, or 19% of the gap (89% at worst), where guessing mid-gap is 24% off. Any that it didn't find in the gap (7) count as at its edge. That missed our pass mark, since it often mistook the change from one guest to another. It gave no value for 3 more. As it's run here, 27 levels of 3d metals were 0.44 eV from measured ones on average, or 51% of their mean depth. We count that as a miss. Any that it didn't find in the gap (7) count as at its edge. It gave no value for 3 more, which may be the harder ones. The tests of the method as it's run here weren't blind: the calculation, and our rules for which values count, were refined after results on those cases had been seen, though nothing was fitted to them."}, "values": {"host_band_gap_eV": 6.42, "stable_charges": null, "transition_levels": [{"charges": "+1/0", "above_valence_band_eV": null, "below_conduction_band_eV": null}, {"charges": "0/-1", "above_valence_band_eV": null, "below_conduction_band_eV": null}]}}}, "agreement": "This defect has settled charges or levels only in r²SCAN, so no other functional confirms them. At a charge of +4 their spins differ, with a net moment of 0 μB in r²SCAN, 6 μB in HSE06 and 2 μB in DD-RSH-CAM.", "formation_energy_from_the_elements_in_mid_gap": {"about": "The guest comes from its element at 0 K, and any atom that it replaces returns to its own, so no compound limits their chemical potentials. The Fermi level is in the middle of HSE06's gap, and each method has its own lowest charge there. The elements have r²SCAN's structures and magnetic orders in each method, but for weak moments and moves worth under 0.05 eV, and any change that r²SCAN found in a larger supercell is added in each. Unless it's noted otherwise, the r²SCAN and rev-vdW-DF2 values are VASP's, shifted by our DFT code's difference from it on single points in r²SCAN. The HSE06 value comes from the same code and supercells as its levels, with no dispersion forces. The rev-vdW-DF2 value comes from single points in VASP on r²SCAN's structures and spins, at each charge within 0.5 eV of the lowest in r²SCAN. HSE06's and rev-vdW-DF2's formation energies haven't been checked against measurements. The shift of VASP's values is 0.22 eV downwards.", "r²SCAN": {"program": "VASP, shifted towards our DFT code", "charge": 1, "energy_eV": 2.98}, "HSE06": {"no_value": "It isn't settled in this method."}, "rev-vdW-DF2": {"program": "VASP, shifted towards our DFT code", "charge": 1, "energy_eV": 3.29}, "agreement": {"on_the_sign": "they agree", "spread_eV": 0.31, "spread_as_percent_of_the_mean_size": 10}}, "explaining_quantities": {"about": "These are for the first supercell, and the charges that came out stable, except those whose energy is only an estimate. Each functional relaxes from the last one's structure, and stops once it's predicted to gain under 8 meV more (16 in r²SCAN, after its first step), so distances may be a few hundredths of an Å off its own minimum, or still the last one's. One k-point can split bonds that should be equal, by as much as 6% for a soft centre in a narrow gap, and so a splitting of that size doesn't show a real distortion. A guest's move off its site may be false too. Orbitals are Kohn–Sham ones at the supercell's one k-point, which misses the band edges, and count from that functional's own valence-band top with no correction for the cell's charge, so they aren't transition levels. The nearest atoms needn't all be bonded.", "host_band_edges_on_r²SCAN's_structure_with_the_mean_potentials_aligned": {"r²SCAN": {"valence_band_top_eV": 0.0, "conduction_band_bottom_eV": 4.39}, "HSE06": {"valence_band_top_eV": -0.78, "conduction_band_bottom_eV": 4.54}}, "host_static_permittivity_in_r²SCAN_principal_values": [26.1, 26.1, 29.2], "r²SCAN": {"moments_and_shares": "within VASP's atomic spheres", "nearest_atoms_of_the_replaced_atom_Å": {"O": [1.9, 1.9, 1.9, 1.9, 1.9, 1.9]}, "by_charge": {"+1": {"no_atom_moved_in_this_functional": true, "nearest_atoms_Å": {"O": [1.89, 1.89, 1.89, 1.89, 1.89, 1.89]}, "guest_off_its_site_Å": 0.0, "largest_move_of_a_host_atom_Å": 0.04, "the_cell's_moment_μB": 3, "moment_on_the_guest_μB": 2.73, "highest_filled_orbital": {"eV": -0.12, "percent_on_the_guest": 0}, "lowest_empty_orbital": {"eV": 2.84, "percent_on_the_guest": 64}}, "0": {"nearest_atoms_Å": {"O": [1.9, 1.9, 1.98, 1.98, 2.03, 2.03]}, "guest_off_its_site_Å": 0.0, "largest_move_of_a_host_atom_Å": 0.15, "the_cell's_moment_μB": 4, "moment_on_the_guest_μB": 3.6, "highest_filled_orbital": {"eV": 2.18, "percent_on_the_guest": 64}, "lowest_empty_orbital": {"eV": 3.08, "percent_on_the_guest": 68}}, "-1": {"nearest_atoms_Å": {"O": [2.05, 2.05, 2.06, 2.06, 2.06, 2.06]}, "guest_off_its_site_Å": 0.0, "largest_move_of_a_host_atom_Å": 0.19, "the_cell's_moment_μB": 5, "moment_on_the_guest_μB": 4.41, "highest_filled_orbital": {"eV": 3.16, "percent_on_the_guest": 74}, "lowest_empty_orbital": {"eV": 4.79, "percent_on_the_guest": 0}}}}, "HSE06": {"moments_and_shares": "Hirshfeld's and Voronoi's, in our DFT code", "nearest_atoms_of_the_replaced_atom_Å": {"O": [1.9, 1.9, 1.91, 1.91, 1.91, 1.91]}, "by_charge": {"+4": {"is_settled": false, "nearest_atoms_Å": {"O": [1.88, 1.88, 1.88, 1.88, 1.88, 1.89]}, "guest_off_its_site_Å": 0.0, "largest_move_of_a_host_atom_Å": 0.1, "the_cell's_moment_μB": 6, "moment_on_the_guest_μB": 2.72, "highest_filled_orbital": {"eV": -0.01, "percent_on_the_guest": 0}, "lowest_empty_orbital": {"eV": 0.62, "percent_on_the_guest": 0}}, "+1": {"is_settled": false, "nearest_atoms_Å": {"O": [1.88, 1.88, 1.88, 1.88, 1.88, 1.88]}, "guest_off_its_site_Å": 0.0, "largest_move_of_a_host_atom_Å": 0.04, "the_cell's_moment_μB": 3, "moment_on_the_guest_μB": 2.72, "highest_filled_orbital": {"eV": -0.11, "percent_on_the_guest": 0}, "lowest_empty_orbital": {"eV": 4.09, "percent_on_the_guest": 57}}, "0": {"is_settled": false, "nearest_atoms_Å": {"O": [1.88, 1.88, 1.97, 1.97, 2.03, 2.03]}, "guest_off_its_site_Å": 0.0, "largest_move_of_a_host_atom_Å": 0.15, "the_cell's_moment_μB": 4, "moment_on_the_guest_μB": 3.52, "highest_filled_orbital": {"eV": 1.47, "percent_on_the_guest": 46}, "lowest_empty_orbital": {"eV": 4.65, "percent_on_the_guest": 63}}, "-1": {"is_settled": false, "nearest_atoms_Å": {"O": [2.05, 2.05, 2.06, 2.06, 2.06, 2.06]}, "guest_off_its_site_Å": 0.0, "largest_move_of_a_host_atom_Å": 0.19, "the_cell's_moment_μB": 5, "moment_on_the_guest_μB": 4.35, "highest_filled_orbital": {"eV": 2.61, "percent_on_the_guest": 63}, "lowest_empty_orbital": {"eV": 5.97, "percent_on_the_guest": 0}}}}, "DD-RSH-CAM": {"moments_and_shares": "Hirshfeld's and Voronoi's, in our DFT code", "nearest_atoms_of_the_replaced_atom_Å": {"O": [1.9, 1.9, 1.9, 1.9, 1.91, 1.91]}, "by_charge": {"+4": {"is_settled": false, "nearest_atoms_Å": {"O": [1.87, 1.87, 1.88, 1.88, 1.88, 1.88]}, "guest_off_its_site_Å": 0.01, "largest_move_of_a_host_atom_Å": 0.2, "the_cell's_moment_μB": 2, "moment_on_the_guest_μB": 2.89, "highest_filled_orbital": {"eV": 0.01, "percent_on_the_guest": 0}, "lowest_empty_orbital": {"eV": 2.54, "percent_on_the_guest": 0}}, "+1": {"is_settled": false, "nearest_atoms_Å": {"O": [1.87, 1.87, 1.87, 1.87, 1.88, 1.88]}, "guest_off_its_site_Å": 0.0, "largest_move_of_a_host_atom_Å": 0.04, "the_cell's_moment_μB": 3, "moment_on_the_guest_μB": 2.89, "highest_filled_orbital": {"eV": -0.11, "percent_on_the_guest": 0}, "lowest_empty_orbital": {"eV": 5.29, "percent_on_the_guest": 56}}, "0": {"is_settled": false, "nearest_atoms_Å": {"O": [1.89, 1.89, 1.98, 1.98, 2.04, 2.04]}, "guest_off_its_site_Å": 0.0, "largest_move_of_a_host_atom_Å": 0.15, "the_cell's_moment_μB": 4, "moment_on_the_guest_μB": 3.62, "highest_filled_orbital": {"eV": 0.62, "percent_on_the_guest": 27}, "lowest_empty_orbital": {"eV": 6.15, "percent_on_the_guest": 65}}, "-1": {"is_settled": false, "nearest_atoms_Å": {"O": [2.06, 2.06, 2.06, 2.06, 2.07, 2.07]}, "guest_off_its_site_Å": 0.0, "largest_move_of_a_host_atom_Å": 0.2, "the_cell's_moment_μB": 5, "moment_on_the_guest_μB": 4.45, "highest_filled_orbital": {"eV": 1.68, "percent_on_the_guest": 51}, "lowest_empty_orbital": {"eV": 7.01, "percent_on_the_guest": 0}}}}}, "structure": {"host": {"relaxed_in": "r²SCAN", "relaxed_by": "our DFT code", "cell": {"a": 5.369, "c": 13.111}, "sites": [["La", "6a", 0, 0, 0.25], ["Al", "6b", 0, 0, 0], ["O", "18e", 0.47, 0, 0.25]], "starting_structure": "a measured one from the Crystallography Open Database"}, "defect_in_r²SCAN": {"supercell_vectors_Å": [[-5.369, 3.1, 8.74], [-5.369, -3.1, -8.74], [0.0, -6.199, 8.74]], "the_16_nearest_atoms_from_the_guest_by_charge_Å": {"+1": [["O", -1.24, 0.92, -1.08], ["O", 1.24, -0.92, 1.08], ["O", -0.18, -1.54, -1.08], ["O", 0.18, 1.54, 1.08], ["O", 1.41, 0.6, -1.1], ["O", -1.41, -0.6, 1.1], ["La", 0.0, 0.0, 3.29], ["La", 0.0, 0.0, -3.3], ["La", 2.71, -1.57, -1.1], ["La", -2.71, 1.57, 1.1], ["La", 2.71, 1.56, 1.1], ["La", -2.72, -1.56, -1.1], ["La", -0.01, -3.13, 1.1], ["La", 0.0, 3.13, -1.1], ["Al", 0.0, 3.12, 2.2], ["Al", -2.7, -1.56, 2.2]], "0": [["O", -1.24, 0.93, -1.09], ["O", 1.24, -0.92, 1.1], ["O", -0.22, -1.64, -1.1], ["O", 0.22, 1.64, 1.1], ["O", 1.53, 0.61, -1.19], ["O", -1.53, -0.61, 1.19], ["La", 0.01, 0.01, -3.27], ["La", -0.02, -0.01, 3.27], ["La", -2.69, -1.56, -1.08], ["La", 0.01, 3.11, -1.09], ["La", 2.7, 1.56, 1.08], ["La", -0.01, -3.12, 1.09], ["La", -2.7, 1.55, 1.11], ["La", 2.7, -1.55, -1.11], ["Al", -2.69, 1.55, -2.19], ["Al", 2.69, -1.55, 2.19]], "-1": [["O", -1.33, 1.04, -1.16], ["O", 1.33, -1.04, 1.16], ["O", 1.55, 0.58, -1.22], ["O", -1.55, -0.58, 1.22], ["O", 0.28, 1.69, 1.14], ["O", -0.28, -1.7, -1.13], ["La", 0.0, 0.0, 3.24], ["La", 0.0, 0.0, -3.24], ["La", 0.0, 3.1, -1.08], ["La", 0.0, -3.1, 1.08], ["La", -2.68, -1.55, -1.08], ["La", 2.68, -1.55, -1.08], ["La", 2.68, 1.55, 1.08], ["La", -2.69, 1.55, 1.08], ["Al", 2.72, 1.56, -2.21], ["Al", -2.72, -1.56, 2.21]]}}}, "notes": {"on all the methods": ["Charges from +4 to −2 were calculated, in a supercell of 80 atoms whose images lie 10.7 Å apart. There, at one mean-value k-point, away from Γ, VASP relaxed 59 defect structures with PBEsol, and then, with r²SCAN, the best at each charge that the defect held. A relaxation stops, often at its first step in the second functional, once it is predicted to gain under 4 meV more in the first or 8 meV in the second (16 after its first step), and that gain is counted. One that runs out of steps may have up to 50 meV left. The size correction (after Kumagai and Oba) uses a static permittivity of 26 to 29 by axis. Of the structures in PBEsol, 24 began from random distortions, at charges of +4, +1, 0 and −1. Where PBEsol left other forms near the best there, the lowest few were relaxed in r²SCAN too. That stage found no clearly lower state that is counted. Since the first supercell's size can decide between close structures, three more of them, at charges of +1, 0 and −1, were relaxed in r²SCAN in a larger one too. No clearly lower state came of that.", "Only the nearest neighbours are listed, so longer bonds may be left out.", "Every value leaves out spin–orbit coupling, which in r²SCAN hardly changes the host's gap.", "The host was relaxed with its symmetry kept. On a coarser k-mesh that both codes took, VASP's gap with the supercell's PAW files differs from our DFT code's in HSE06 by +0.005 eV (+0.1%), and in DD-RSH-CAM by +0.012 eV (+0.2%).", "DD-RSH-CAM's share of exact exchange comes from the electronic permittivity in r²SCAN, and wasn't made self-consistent. Fitted to the screening in the random-phase approximation on r²SCAN's bands, its inverse range is 1.53 Å⁻¹.", "The search can still miss a lower structure. In 91 settled defects of a random sample, twelve further random starting structures at each charge that they held lowered the least energy at some Fermi level by over 0.1 eV in 11, in r²SCAN's first supercell. The median of those falls was 0.4 eV (17% of the gap), and the largest 1.9 eV. Counting unstable charges too, 27 of 424 states fell by over 0.1 eV. This record's values include no such further random structures.", "To scale any error here, 0.1 eV is 1.9% of this crystal's gap in HSE06. The tests and other runs of ours that the methods' notes cite mostly used earlier builds of the programs."], "on r²SCAN": ["At a charge of +4, HSE06's search found another spin lower, by up to 2.13 eV. That may not have been run or counted in r²SCAN, so its energy there may be too high, and a level wrong or missing.", "Aligned by the mean electrostatic potential, HSE06's valence-band top lies 0.78 eV below r²SCAN's, and its conduction-band bottom 0.14 eV above r²SCAN's, whose gap is 4.39 eV with the supercell's settings. Unless it is said below, a deep level stays put while those edges move, so its depth changes by that edge's shift.", "With r²SCAN, VASP also relaxed the states that are stable or nearly so in a larger supercell, of 200 atoms whose images lie 14.2 Å apart, and corrected them likewise. That changed their energies by 0.00 eV at +1, +0.01 eV at 0 and −0.04 eV at −1. One more state was run in that cell, but at a charge of +4, not every run there finished and came to rest, so its energy is less sure. The results include those changes, while the structures and the relaxation that follows a capture are the first cell's. Any other charge takes the change of the nearest one that was repeated. Counting from the valence-band top, the first cell alone gave (+1/0) at 3.11 eV; (0/−1) at 3.86 eV.", "At a charge of +1, with three unpaired electrons and 93% of the atoms' spin on one Mn, it has 6 O at 1.89 Å, where Al had 6 O at 1.90 Å. At a charge of 0, with four unpaired electrons and 93% of the atoms' spin on one Mn, it has 6 O at 1.90 to 2.03 Å, where Al had 6 O at 1.90 Å. At a charge of −1, with five unpaired electrons and 92% of the atoms' spin on one Mn, it has 6 O at 2.06 Å, where Al had 6 O at 1.90 Å.", "At a charge of 0 the defect can capture a hole from the valence-band top, which frees 3.12 eV. The atoms then move, by 1.8 amu^½ Å in mass-weighted distance, and give 1.17 eV to phonons, so the emission peaks at 1.94 eV. Of that relaxation, 0.38 eV is the correction for the cell's size, mostly for the ions' polarisation beyond it. The motion and its forces are only those within the cell. By the forces that set off that motion, the phonons' mean energy is 75 meV, and so the Huang–Rhys factor is 16. That makes the band 0.70 eV wide at half its height in the cold, and 0.74 eV at 300 K. The two states' parabolas cross 0.80 eV up, which is the classical barrier to capture without light. Any error in HSE06's gap passes into these energies. Stiff modes rule the phonons' mean energy, so the Huang–Rhys factor is a lower bound. This isn't the light of a transition within Mn's own d or f shells, which wasn't calculated. The hole is taken from its band's edge, though by this method it first traps itself in this crystal, by 0.36 eV, which would lower the zero-phonon line by as much. In our tests of an earlier version of this method in GaN, emission peaks were 0.15 to 0.9 eV too low, or 4 to 26% of its gap.", "Where Mn has a partly filled d or f shell, its levels are less sure, since r²SCAN misplaces such a shell. At a charge of +4 a state with two unpaired electrons lay lowest in PBEsol, but had some of its charge in a band. So the one that was kept, with no unpaired electrons, may be an excited state, and that charge more stable than it seems. Much of the conduction-band bottom lies on La, whose 4f levels r²SCAN misplaces, so the defect's levels are less sure than usual. No sure result came of the search for a distortion that traps an electron at a charge of +4, so a lower state at a charge of +3 may have been missed.", "With the Fermi level at the valence-band top, the formation energy is 10.78 eV at a charge of −2. By these runs that charge is never stable, and in a larger cell the defect may not keep it.", "No formation energy is given at a charge of +4, where the spin that lay lowest in PBEsol had some of its charge in a band, so that the one that was kept may be an excited state.", "O₂ is taken as no richer than at 1000 K and 1 bar, and all else is at 0 K. With the Fermi level less than 2.55 eV above the valence-band top, or less than 0.94 eV below the conduction-band bottom, its energy is below zero, so it would form until it had pushed the Fermi level back.", "HSE06 often makes so wide a gap too narrow, by a few tenths of an eV or, in the widest, by over 2 eV, so levels may lie further from one edge or both than is given, and one just inside the true gap may be missed. The edges' error also passes into the formation energies of charged states, and of those with a shallow or localised carrier.", "The chemical potentials rest on energies at 0 K in r²SCAN, by our DFT code, of the elements, the host and any competing phases, each relaxed within its symmetry and searched for lower magnetic states in small cells. Those phases were picked from lists of known and predicted crystals by earlier calculations and learned potentials' estimates, so one may have been missed. Unmeasured cells that seem to be only the host with a little of the guest weren't counted.", "The formation energy depends only on the difference between the two chemical potentials, and other pairs may give the same."], "on HSE06": ["Our DFT code then relaxed the perfect cell and six of the defect's structures in HSE06, on the same lattice. The perfect cell's atoms moved by up to 0.03 Å, which gained 0.03 eV, and the defect's structures were given the same moves beforehand. The valence-band top and the gap of 5.48 eV are HSE06's by our DFT code for the crystal's own cell, whose atoms were relaxed likewise, but on a k-mesh and with its symmetry kept. That widened the gap by 0.16 eV.", "At a charge of +4 the last holes include some on the host's atoms, up to 4.3 Å from the guest. Their level of 0.03 eV is hardly deeper, if at all, than that of a hole in the perfect crystal, which we estimate at 0.14 eV. So that charge isn't counted. Whether a charge more positive than +1 is stable isn't known.", "At each structure's end our DFT code searched for a lower electronic state, with the net spin free. The atoms were held in that search, so it can miss a state that is lower only once they have moved. At a charge of +4 the state that counts is that search's, with six unpaired electrons, and lies 2.13 eV below the state with no net spin from which the search began, which is part of its gain on relaxing. At a charge of −2 it found a state 0.74 eV lower, with a net moment of 4.0 μB, which isn't counted, since a carrier is in a band or a wide orbital there, which gains too much by exchange with itself in so small a cell.", "With r²SCAN, VASP also relaxed the states that are stable or nearly so in a larger supercell, of 200 atoms whose images lie 14.2 Å apart, and corrected them likewise. That changed their energies by 0.00 eV at +1, +0.01 eV at 0 and −0.04 eV at −1. One more state was run in that cell, but at a charge of +4, not every run there finished and came to rest, so its energy is less sure. HSE06 wasn't run in that cell, and its energies at those charges are given the same changes. Any other charge takes the change of the nearest one that was repeated.", "As the Fermi level rises through the gap, the defect's charge seems to go from +4 to +1, then 0, then −1. (+4/+1) isn't settled: at a charge of +3, a further electron may well be held like the one before it, but this method can't show by how much. The charge of +1 may not be stable at all, since the state at a charge of +2 may lie lower. (+1/0) isn't settled, and came out 2.56 eV above the valence-band top and 2.92 eV below the conduction-band bottom. (0/−1) isn't settled, and came out 3.51 eV above the valence-band top and 1.96 eV below the conduction-band bottom.", "Counting from the valence-band top, the study from r²SCAN's energies, in HSE06's gap of 5.32 eV on r²SCAN's structure, has (+1/0) at 3.12 eV; (0/−1) at 3.81 eV.", "At a charge of +4, with six unpaired electrons and 45% of the atoms' spin on one Mn, it has 6 O at 1.88 Å, where Al had 6 O at 1.91 Å. At a charge of +1, with three unpaired electrons and 90% of the atoms' spin on one Mn, it has 6 O at 1.88 Å, where Al had 6 O at 1.91 Å. At a charge of 0, with four unpaired electrons and 88% of the atoms' spin on one Mn, it has 6 O at 1.88 to 2.03 Å, where Al had 6 O at 1.91 Å. At a charge of −1, with five unpaired electrons and 87% of the atoms' spin on one Mn, it has 6 O at 2.05 Å, where Al had 6 O at 1.91 Å.", "The defect's own relaxation in HSE06 gained 2.34 eV at +4, 0.01 eV at +1, 0.02 eV at 0, 0.01 eV at −1 and 0.05 eV at −2. At a charge of +4 a carrier has a wide orbital, which in so small a cell gains up to 0.15 eV too much by exchange with itself, so it may be bound that much less.", "The following capture's numbers are only for information, and aren't settled, since its level isn't. At a charge of +1 the defect can capture an electron from the conduction-band bottom, which frees 2.92 eV. The atoms then move, by 1.8 amu^½ Å in mass-weighted distance, and give 1.44 eV to phonons, so the emission peaks at 1.48 eV. Of that relaxation, 0.40 eV is the correction for the cell's size, mostly for the ions' polarisation beyond it. The motion and its forces are only those within the cell. By the forces that set off that motion, the phonons' mean energy is 88 meV, and so the Huang–Rhys factor is 16. That makes the band 0.84 eV wide at half its height in the cold, and 0.87 eV at 300 K. The two states' parabolas cross 0.38 eV up, which is the classical barrier to capture without light. Any error in HSE06's gap passes into these energies.", "Where Mn has a partly filled d or f shell, its levels are less sure, since its starting structures and spins come from semilocal functionals, and a hybrid too can misplace such a shell. Much of the conduction-band bottom lies on La, whose 4f levels r²SCAN misplaces, so the defect's levels are less sure than usual. No sure result came of the search for a distortion that traps an electron at a charge of +4, so a lower state at a charge of +3 may have been missed.", "These further numbers aren't settled. Another state at a charge of +4 isn't counted, since a carrier is held only weakly or loosely, and a distortion that wasn't calculated might trap it. If it is counted, then by HSE06's own states, at +4, +1, 0, −1 and −2, (+4/+1) lies 0.04 eV above the valence-band top. The energy of so spread a hole depends on the cell. At its one k-point, the perfect crystal's highest filled level lies 0.08 eV below the valence-band top, and the hole gains up to 0.15 eV by exchange with itself.", "HSE06 often makes so wide a gap too narrow, by a few tenths of an eV or, in the widest, by over 2 eV, so levels may lie further from one edge or both than is given, and one just inside the true gap may be missed.", "The search can miss holes that are trapped on separate anions, and the hybrid was given a further start for them only where its notes say so, on one choice of atoms. So a state with several holes may lie lower than any here, by some tenths of an eV or more, which would move or add levels on the valence band's side."], "on DD-RSH-CAM": ["Our DFT code then relaxed the perfect cell and six of the defect's structures in DD-RSH-CAM, on the same lattice. The perfect cell's atoms moved by up to 0.02 Å, which gained 0.02 eV, and the defect's structures were given the same moves beforehand. The valence-band top and the gap of 6.42 eV are DD-RSH-CAM's by our DFT code for the crystal's own cell, whose atoms were relaxed likewise, but on a k-mesh and with its symmetry kept. That widened the gap by 0.10 eV. DD-RSH-CAM's share of exact exchange falls from 100% at short range to 23% at long range, which is the inverse of the crystal's electronic permittivity, and is half way between at 0.3 Å.", "At a charge of +4 the last holes include some on the host's atoms, up to 5.7 Å from the guest. Their level of 0.71 eV is hardly deeper, if at all, than that of a hole in the perfect crystal, which we estimate at 0.81 eV. So that charge isn't counted. Whether a charge more positive than +1 is stable isn't known.", "At each structure's end our DFT code searched for a lower electronic state, with the net spin free. The atoms were held in that search, so it can miss a state that is lower only once they have moved. At a charge of −2 it found a state 2.56 eV lower, with a net moment of 4.0 μB, which isn't counted, since a carrier is in a band or a wide orbital there, which gains too much by exchange with itself in so small a cell.", "With r²SCAN, VASP also relaxed the states that are stable or nearly so in a larger supercell, of 200 atoms whose images lie 14.2 Å apart, and corrected them likewise. That changed their energies by 0.00 eV at +1, +0.01 eV at 0 and −0.04 eV at −1. One more state was run in that cell, but at a charge of +4, not every run there finished and came to rest, so its energy is less sure. DD-RSH-CAM wasn't run in that cell, and its energies at those charges are given the same changes. Any other charge takes the change of the nearest one that was repeated.", "As the Fermi level rises through the gap, the defect's charge seems to go from +4 to +1, then 0, then −1. (+4/+1) isn't settled: at a charge of +3, a further electron may well be held like the one before it, but this method can't show by how much. The charge of +1 may not be stable at all, since the state at a charge of +2 may lie lower. (+1/0) isn't settled, and came out 2.48 eV above the valence-band top and 3.94 eV below the conduction-band bottom. (0/−1) isn't settled, and came out 3.76 eV above the valence-band top and 2.66 eV below the conduction-band bottom.", "Counting from the valence-band top, the study from r²SCAN's energies, in HSE06's gap of 5.3 eV, has (+1/0) at 3.12 eV; (0/−1) at 3.81 eV. That puts (+1/0) 2.20 eV and (0/−1) 1.51 eV below HSE06's conduction-band bottom.", "At a charge of +4, with two unpaired electrons and 48% of the atoms' spin on one Mn, it has 6 O at 1.88 Å, where Al had 6 O at 1.90 Å. At a charge of +1, with three unpaired electrons and 95% of the atoms' spin on one Mn, it has 6 O at 1.88 Å, where Al had 6 O at 1.90 Å. At a charge of 0, with four unpaired electrons and 91% of the atoms' spin on one Mn, it has 6 O at 1.89 to 2.04 Å, where Al had 6 O at 1.90 Å. At a charge of −1, with five unpaired electrons and 89% of the atoms' spin on one Mn, it has 6 O at 2.06 Å, where Al had 6 O at 1.90 Å.", "The defect's own relaxation in DD-RSH-CAM gained 1.09 eV at +4, 0.02 eV at +1, 0.02 eV at 0, 0.01 eV at −1 and 0.13 eV at −2.", "The following capture's numbers are only for information, and aren't settled, since its level isn't. At a charge of −1 the defect can capture a hole from the valence-band top, which frees 3.76 eV. The atoms then move, by 2.0 amu^½ Å in mass-weighted distance, and give 1.52 eV to phonons, so the emission peaks at 2.24 eV. Of that relaxation, 0.42 eV is the correction for the cell's size, mostly for the ions' polarisation beyond it. The motion and its forces are only those within the cell. By the forces that set off that motion, the phonons' mean energy is 80 meV, and so the Huang–Rhys factor is 19. That makes the band 0.82 eV wide at half its height in the cold, and 0.86 eV at 300 K. The two states' parabolas cross 0.83 eV up, which is the classical barrier to capture without light. Any error in DD-RSH-CAM's gap passes into these energies.", "Where Mn has a partly filled d or f shell, its levels are less sure, since its starting structures and spins come from semilocal functionals, and a hybrid too can misplace such a shell. Much of the conduction-band bottom lies on La, whose 4f levels r²SCAN misplaces, so the defect's levels are less sure than usual. No sure result came of the search for a distortion that traps an electron at a charge of +4, so a lower state at a charge of +3 may have been missed.", "These further numbers aren't settled. By DD-RSH-CAM's own states, at +4, +1, 0, −1 and −2, (+4/+1) lies 0.71 eV above the valence-band top.", "In our tests on oxides of Zn, Cd or main-group metals, DD-RSH-CAM's gap was usually wider than the measured one, in nine of them by 0.7 eV on average. So this gap may be too wide, and levels may lie nearer one edge or both than is given.", "The search can miss holes that are trapped on separate anions, and the hybrid was given a further start for them only where its notes say so, on one choice of atoms. So a state with several holes may lie lower than any here, by some tenths of an eV or more, which would move or add levels on the valence band's side."]}, "run_times": ["HSE06 single point, with a search for lower states, in our DFT code, 2 runs (80 atoms): 240 to 744 s each on 8 vCPUs (AMD EPYC).", "HSE06 relaxation, with a search for lower states, in our DFT code, 7 runs (80 atoms): 300 to 19,890 s each on 8 vCPUs (AMD EPYC, Intel Xeon).", "HSE06 band edges of the host in our DFT code (10 atoms): 9 s on 16 vCPUs (AMD EPYC).", "HSE06 relaxation of the host's own cell in our DFT code (10 atoms): 35 s on 8 vCPUs (Intel Xeon).", "HSE06 band edges of the host in our DFT code (10 atoms): 36 s on 8 vCPUs (Intel Xeon).", "DD-RSH-CAM single point, with a search for lower states, in our DFT code, 2 runs (80 atoms): 349 to 1,181 s each on 8 vCPUs (AMD EPYC).", "DD-RSH-CAM relaxation, with a search for lower states, in our DFT code, 7 runs (80 atoms): 354 to 23,343 s each on 8 vCPUs (AMD EPYC, Intel Xeon).", "DD-RSH-CAM band edges of the host in our DFT code (10 atoms): 19 s on 16 vCPUs (AMD EPYC).", "DD-RSH-CAM relaxation of the host's own cell in our DFT code (10 atoms): 54 s on 8 vCPUs (Intel Xeon).", "DD-RSH-CAM band edges of the host in our DFT code (10 atoms): 38 s on 8 vCPUs (AMD EPYC).", "HSE06 single point of a reference in our DFT code, 2 runs (1 to 29 atoms): 11 to 1,838 s each on 8 vCPUs (AMD EPYC).", "r²SCAN single point, with a search for lower states, in our DFT code, 4 runs (80 atoms): 42 to 193 s each on 8 vCPUs (AMD EPYC, Intel Xeon).", "r²SCAN single point of a reference in our DFT code, 2 runs (1 to 29 atoms): 3 to 104 s each on 8 vCPUs (AMD EPYC)."]}